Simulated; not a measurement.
{"material": "amorphous SiO₂/largely crystalline HfO₂ with an oxide layer of In, at 3.6×10¹⁴ cations/cm²", "family": "thinner and thicker dipole layers between amorphous silica and largely crystalline hafnia", "design": {"dopant": "In", "codopant": null, "share": 50, "cations": 4}, "added_cations_1e14_per_cm2": {"In": 3.63}, "method": "Learned potentials made this structure. NEP89 quenched the two films, and PET-MAD relaxed them, and then, with every mass set to 25 u, melted the middle of the stack at 5000 K, held it at 3200 K for 4.5 ps, cooled it to 1400 K in 9 ps and then to 100 K, and relaxed it. r²SCAN at 500 eV (PAW, Γ point, dipole correction) then relaxed it for up to 12 steps, towards 0.12 eV/Å. Atoms tagged 0 stayed where the potentials put them, and those tagged 2 moved as one body. The undoped stacks' and crystalline oxides' values were calculated beforehand in the DFT code, with the same PAW files. A threshold shift is the vacuum step of a blank, which is the same stack with a layer of HfO₂, less this stack's. The blank's layer has as many cations as this one. What HSE06 adds to the blank is taken from a blank with eight. No cell was tested for whether bonds still join the silica to the hafnia.", "check_against_measurements": "At this dose the method failed its check. With La, Al and Y, mean shifts from the blank were 0.165 V off, where predicting no shift gives 0.166, though the three came out in the measured order. From the stack with no layer, which wasn't the check's zero, they were 0.05 V off. The measured values were interpolated or scaled from other doses, and the other elements and quantities are unchecked at this one. No measured shift was compared for In.", "limits": "There is no silicon channel, gate metal or fixed charge, and the layer was put at the interface by hand. The potentials have no explicit long-range electrostatics. PET-MAD's energies favour large dipoles more than r²SCAN's do, so it probably exaggerates differences between layers. The slab's free faces can set its gap. The melt's height is fixed by an assumed volume for each oxide, which the added thickness mostly repeats.", "note": "This is one small glass. Its step scatters from glass to glass by 0.6 to 1.2 V, depending on the layer, so only the mean of many is a prediction. A state's shares are as the DFT code divides it among the atoms, and another division would give other shares.", "zero_of_the_shifts": "The blank only adds HfO₂ to HfO₂, which should shift nothing, yet its vacuum step lies 0.21 ± 0.05 V from that of the stack with no layer, for an unknown cause. So the zero of these shifts is unsure by about that much, and those from the blank were mostly more negative than the measured ones. This layer's mean shift is negative from the blank and positive from the stack with no layer, so the calculation doesn't show which way it moves a threshold.", "threshold_shift_of_all_cells_V": {"mean": -0.152, "standard_error": 0.062, "cells": 127, "mean_from_the_stack_with_no_layer": 0.06}, "r2SCAN": {"vacuum_step_hafnia_less_silica_eV": -0.063, "slab_gap_eV": 2.927, "highest_filled_state_shares": {"O": 0.96, "Si": 0.0, "Hf": 0.02, "In": 0.02}, "lowest_empty_state_shares": {"O": 0.56, "Si": 0.1, "Hf": 0.01, "In": 0.32}, "threshold_shift_V": -0.698, "largest_force_left_eV_per_angstrom": 1.601, "dopants": {"In": {"effective_coordination_number": 4.67, "oxygen_bond_angstrom": 2.155, "share_of_its_oxygens_on_Si": 0.61, "share_of_its_oxygens_on_Hf": 0.56}}, "Si_O_Si_bridges": 41, "oxygens_on_one_Si": 13, "O_O_bonds": 0}, "structure_from_the_learned_potentials": {"cell_angstrom": [10.5, 10.5, 28.0], "elements": "O Si O O O Si Si Si Si O O Si O O Si O O Si O O O Si O O O O O Si Si Si O O O O O Si O Si O Si O O O Si Si O O O Si Si O O Si O Si O O O O O O Si O O Si O O O O O O Si Hf O O Hf O Hf O Hf O O Hf O Hf O O O O O Hf Hf Hf O O Hf O O O Hf O Hf O Hf O O O O Hf Hf Hf Hf O Hf O O O Hf O O O O O Hf O Hf O O O O Hf O O O O Hf O O O O O Hf O O In In O In In O O O O O", "tags": "0001011010000111101011011110001101000101110000011001111010000110010101112222112111222211111122212211222211112211122221122121221111122111212222111111111111", "positions_angstrom": [[9.705, 2.914, 5.456], [5.353, 4.503, 6.867], [2.316, 9.972, 5.981], [8.503, 3.625, 12.216], [0.91, 6.389, 7.797], [8.428, 4.27, 15.022], [5.955, 8.972, 11.084], [0.956, 6.766, 6.198], [1.972, 7.061, 11.925], [6.154, 0.969, 8.063], [7.594, 1.298, 5.894], [10.492, 2.656, 8.607], [0.578, 3.699, 7.511], [6.547, 7.573, 10.469], [4.352, 1.935, 11.609], [1.557, 7.115, 10.306], [3.621, 0.564, 12.031], [9.18, 1.547, 6.233], [5.207, 9.759, 9.922], [6.654, 5.392, 6.488], [7.853, 5.461, 14.101], [3.615, 9.589, 12.775], [1.204, 1.643, 8.985], [7.602, 2.891, 14.528], [1.334, 7.13, 17.697], [5.764, 2.208, 12.397], [7.177, 3.104, 10.341], [7.882, 5.614, 7.493], [3.874, 9.891, 6.518], [2.011, 6.292, 8.983], [0.854, 6.42, 12.848], [8.479, 5.746, 10.611], [5.508, 2.968, 6.35], [3.3, 6.02, 11.951], [10.183, 0.298, 5.883], [0.75, 9.684, 6.447], [4.953, 0.424, 5.815], [8.059, 7.218, 9.915], [9.308, 1.839, 7.832], [3.587, 4.753, 11.0], [0.975, 10.089, 10.808], [5.336, 4.792, 10.874], [0.666, 5.363, 5.374], [6.073, 1.426, 6.497], [3.725, 6.947, 6.68], [9.153, 5.271, 6.649], [5.13, 4.514, 8.488], [2.617, 4.875, 9.678], [8.597, 4.061, 10.646], [10.303, 4.247, 6.19], [4.221, 5.457, 6.223], [9.893, 3.425, 9.901], [1.03, 0.079, 9.389], [8.385, 8.29, 13.124], [6.244, 4.176, 9.592], [3.804, 10.355, 8.082], [7.148, 9.982, 11.518], [2.442, 7.147, 5.744], [4.506, 8.368, 6.443], [0.769, 9.697, 8.08], [0.193, 8.203, 5.981], [8.627, 9.318, 11.952], [4.988, 8.797, 12.354], [7.91, 7.113, 8.144], [4.909, 0.551, 9.032], [2.463, 8.539, 12.4], [7.689, 4.542, 8.714], [4.574, 1.826, 9.962], [3.37, 6.848, 8.276], [3.59, 9.999, 14.34], [8.98, 8.422, 10.534], [4.266, 0.497, 15.44], [0.964, 6.392, 22.187], [0.955, 2.39, 20.619], [0.963, 4.915, 20.803], [4.462, 1.138, 22.199], [6.248, 4.103, 19.059], [2.555, 3.239, 16.941], [2.713, 5.242, 22.619], [1.098, 0.422, 18.408], [9.596, 4.029, 19.0], [2.697, 7.271, 15.207], [6.211, 3.801, 21.093], [6.214, 10.49, 22.625], [0.96, 1.135, 22.199], [7.96, 10.169, 20.805], [7.94, 1.723, 16.961], [4.099, 10.036, 16.787], [3.984, 6.827, 17.395], [2.514, 4.63, 15.397], [6.054, 2.671, 16.15], [4.431, 0.413, 18.696], [7.962, 6.391, 22.19], [4.458, 7.639, 20.611], [0.962, 10.17, 20.797], [9.711, 2.804, 17.302], [2.71, 2.432, 22.573], [7.957, 2.392, 20.613], [5.791, 7.068, 15.152], [8.028, 0.026, 18.194], [6.214, 7.681, 22.567], [7.961, 1.14, 22.197], [4.463, 10.166, 20.81], [2.712, 3.8, 21.097], [0.778, 4.315, 17.237], [2.747, 9.481, 18.942], [9.745, 1.264, 18.632], [2.754, 1.616, 18.489], [6.211, 9.053, 21.095], [9.711, 9.056, 21.083], [4.274, 5.866, 15.52], [9.995, 8.153, 17.267], [8.272, 9.156, 16.737], [4.462, 6.386, 22.194], [2.705, 7.684, 22.564], [9.704, 2.436, 22.575], [7.957, 7.641, 20.604], [0.792, 5.534, 18.73], [0.915, 1.852, 16.831], [9.713, 5.246, 22.617], [4.461, 4.915, 20.804], [5.788, 0.941, 15.11], [9.712, 7.687, 22.554], [4.706, 5.456, 18.68], [4.458, 2.388, 20.614], [2.71, 9.052, 21.089], [2.715, 4.55, 18.932], [7.907, 4.36, 16.645], [4.588, 4.281, 17.011], [6.377, 6.566, 18.41], [7.823, 5.337, 18.568], [9.713, 10.492, 22.615], [6.212, 5.24, 22.618], [9.47, 6.536, 18.437], [1.013, 9.552, 16.882], [2.765, 8.351, 16.873], [2.707, 10.49, 22.618], [6.245, 9.903, 18.975], [7.961, 4.919, 20.802], [0.964, 7.641, 20.6], [6.209, 2.432, 22.568], [9.71, 3.803, 21.098], [3.583, 1.945, 15.719], [9.696, 9.335, 18.944], [7.752, 7.514, 14.879], [0.859, 5.799, 14.816], [9.988, 4.005, 15.104], [7.822, 1.592, 12.768], [6.421, 4.284, 12.986], [9.281, 0.244, 12.418], [3.438, 3.294, 11.713], [5.279, 4.232, 14.644], [9.75, 7.036, 15.585], [5.458, 1.77, 17.785]]}, "structure_after_r2SCAN": {"cell_angstrom": [10.5, 10.5, 28.0], "elements": "O Si O O O Si Si Si Si O O Si O O Si O O Si O O O Si O O O O O Si Si Si O O O O O Si O Si O Si O O O Si Si O O O Si Si O O Si O Si O O O O O O Si O O Si O O O O O O Si Hf O O Hf O Hf O Hf O O Hf O Hf O O O O O Hf Hf Hf O O Hf O O O Hf O Hf O Hf O O O O Hf Hf Hf Hf O Hf O O O Hf O O O O O Hf O Hf O O O O Hf O O O O Hf O O O O O Hf O O In In O In In O O O O O", "tags": "0001011010000111101011011110001101000101110000011001111010000110010101112222112111222211111122212211222211112211122221122121221111122111212222111111111111", "positions_angstrom": [[9.705, 2.914, 5.456], [5.353, 4.503, 6.867], [2.316, 9.972, 5.981], [8.512, 3.434, 12.171], [0.91, 6.389, 7.797], [8.627, 3.946, 14.878], [5.788, 8.752, 11.041], [0.956, 6.766, 6.198], [1.873, 6.893, 11.967], [6.154, 0.969, 8.063], [7.594, 1.298, 5.894], [10.492, 2.656, 8.607], [0.578, 3.699, 7.511], [6.408, 7.398, 10.365], [4.239, 1.869, 11.603], [1.496, 7.041, 10.328], [3.51, 0.545, 12.137], [9.18, 1.547, 6.233], [5.562, 9.86, 9.872], [6.654, 5.392, 6.488], [8.11, 5.208, 14.04], [3.307, 9.464, 12.619], [1.204, 1.643, 8.985], [7.689, 2.644, 14.427], [1.664, 6.8, 17.505], [5.708, 2.062, 12.263], [7.149, 3.06, 10.28], [7.882, 5.614, 7.493], [3.874, 9.891, 6.518], [2.011, 6.292, 8.983], [0.87, 5.957, 12.782], [8.381, 5.662, 10.648], [5.508, 2.968, 6.35], [3.31, 6.01, 11.907], [10.183, 0.298, 5.883], [0.75, 9.684, 6.447], [4.953, 0.424, 5.815], [7.961, 7.116, 9.897], [9.308, 1.839, 7.832], [3.579, 4.721, 10.988], [1.964, 9.94, 10.544], [5.319, 4.735, 10.862], [0.666, 5.363, 5.374], [6.073, 1.426, 6.497], [3.725, 6.947, 6.68], [9.153, 5.271, 6.649], [5.13, 4.514, 8.488], [2.632, 4.863, 9.641], [8.587, 3.951, 10.662], [10.303, 4.247, 6.19], [4.221, 5.457, 6.223], [9.91, 3.436, 9.882], [1.413, 0.071, 9.262], [8.97, 8.148, 13.218], [6.249, 4.184, 9.586], [3.804, 10.355, 8.082], [6.888, 9.381, 12.098], [2.442, 7.147, 5.744], [4.506, 8.368, 6.443], [0.769, 9.697, 8.08], [0.193, 8.203, 5.981], [8.583, 9.105, 11.999], [4.422, 8.535, 11.854], [7.91, 7.113, 8.144], [4.909, 0.551, 9.032], [2.071, 8.387, 12.639], [7.689, 4.542, 8.714], [4.372, 1.752, 9.937], [3.37, 6.848, 8.276], [3.698, 9.736, 14.198], [8.814, 8.353, 10.508], [4.635, 0.111, 15.184], [1.295, 5.91, 21.921], [1.287, 1.908, 20.353], [1.295, 4.433, 20.538], [4.793, 0.656, 21.934], [6.57, 3.731, 18.814], [2.888, 2.94, 16.76], [3.045, 4.759, 22.354], [1.459, 0.088, 18.19], [9.948, 3.626, 18.739], [2.976, 6.917, 14.999], [6.542, 3.319, 20.827], [6.545, 10.007, 22.36], [1.291, 0.652, 21.933], [8.291, 9.686, 20.539], [8.344, 1.344, 16.617], [4.521, 9.651, 16.529], [4.275, 6.464, 17.19], [2.829, 4.239, 15.168], [6.258, 2.353, 16.006], [4.82, -0.025, 18.473], [8.293, 5.908, 21.924], [4.79, 7.156, 20.346], [1.293, 9.688, 20.532], [10.036, 2.436, 17.021], [3.042, 1.949, 22.308], [8.288, 1.909, 20.348], [6.066, 6.771, 14.893], [8.307, -0.306, 17.916], [6.546, 7.199, 22.301], [8.292, 0.657, 21.932], [4.794, 9.684, 20.545], [3.043, 3.317, 20.832], [1.077, 4.064, 16.922], [3.106, 9.083, 18.679], [10.086, 0.87, 18.325], [3.17, 1.218, 18.234], [6.543, 8.571, 20.829], [10.042, 8.573, 20.818], [4.542, 5.587, 15.299], [10.334, 7.805, 17.077], [8.581, 8.79, 16.486], [4.794, 5.904, 21.929], [3.037, 7.202, 22.299], [10.035, 1.953, 22.31], [8.289, 7.159, 20.339], [1.103, 5.183, 18.502], [1.321, 1.554, 16.629], [10.044, 4.764, 22.352], [4.792, 4.432, 20.538], [6.16, 0.525, 14.724], [10.043, 7.204, 22.289], [5.051, 5.116, 18.469], [4.79, 1.905, 20.348], [3.042, 8.57, 20.824], [3.021, 4.12, 18.652], [8.177, 4.016, 16.505], [4.922, 3.909, 16.816], [6.709, 6.186, 18.122], [8.166, 4.98, 18.393], [10.044, 10.009, 22.349], [6.543, 4.757, 22.352], [9.812, 6.173, 18.257], [1.338, 9.223, 16.671], [3.074, 8.023, 16.638], [3.038, 10.007, 22.352], [6.581, 9.393, 18.746], [8.292, 4.436, 20.536], [1.295, 7.158, 20.335], [6.54, 1.95, 22.303], [10.041, 3.321, 20.833], [4.192, 1.638, 15.628], [9.961, 8.949, 18.71], [8.045, 7.248, 14.79], [1.071, 5.318, 14.738], [10.16, 3.518, 14.929], [7.472, 1.122, 12.962], [6.624, 4.139, 12.85], [9.062, 0.168, 12.057], [3.384, 3.268, 11.697], [5.447, 3.959, 14.429], [10.017, 6.584, 15.5], [6.044, 1.234, 17.614]]}, "run_times": ["melt and quench of 2 cells with the learned potential PET-MAD, 64 runs (154 atoms): 1,990 to 5,156 s each on 4 vCPUs (AMD EPYC, Intel Xeon).", "r²SCAN relaxation, 127 runs (154 atoms): 94 to 569 s each on 16 vCPUs (AMD EPYC, Intel Xeon).", "HSE06 single point, 4 runs (154 atoms): 332 to 412 s each on 16 vCPUs (AMD EPYC)."]}